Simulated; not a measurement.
{"formula": "MgZr2O5", "space_group": "Cmcm", "property": "effective masses", "method": {"name": "r²SCAN without spin–orbit coupling or phonons, as the bare bands' conductivity masses, averaged over each edge's carriers at 300 K", "program": "The DFT code and BoltzTraP2 26.3.1", "known_error": "In our tests against HSE06 with spin–orbit coupling, r²SCAN's mean masses were 8% off for the electrons of 12 semiconductors and 13% off for the holes of nine, which were mostly too light."}, "notes": ["A carrier's mass is the harmonic mean over directions.", "The distance to the next band is the least at one k-point, among the states within 0.1 eV of the edge.", "Coordinates of k are in the reciprocal axes of the conventional cell.", "The remaining notes are on the crystal's structure and ground state.", "The gap in r²SCAN is typically 20 to 30% too narrow, by our tests."], "structure": {"cell": {"a": 3.976, "b": 10.375, "c": 10.457}, "sites": [["Mg", "4c", 0, 0.1851, 0.25], ["Zr", "8f", 0, 0.1369, 0.5692], ["O", "4c", 0, 0.769, 0.25], ["O", "8f", 0, 0.0486, 0.1138], ["O", "8f", 0, 0.3049, 0.069]], "relaxed_in": "r²SCAN", "starting_structure": "a calculated one from the Open Quantum Materials Database"}, "values": {"electron_mass_mₑ": 1.7, "electron_masses_by_direction_mₑ": {"along a": 0.8, "along b": 3.6, "along c": 4.0}, "electron_density_of_states_mass_mₑ": 2.2, "effective_density_of_conduction_states_at_300_K_per_cm3": 8.3e+19, "conduction_bottom_at": "zone-boundary point k = (0, 1, 0)", "distance_to_the_next_conduction_band_eV": 0.0, "hole_mass_mₑ": 1.6, "hole_masses_by_direction_mₑ": {"along c": 0.59, "along b": 7.2, "along a": 17}, "hole_density_of_states_mass_mₑ": 5.2, "effective_density_of_valence_states_at_300_K_per_cm3": 3e+20, "valence_top_at": "Γ", "distance_to_the_next_valence_band_eV": 0.05}, "ground_state": {"method": "r²SCAN", "program": "dft", "energy_above_hull_meV_per_atom": 54, "magnetic_order": "none"}, "run_times": {"this_property": ["r²SCAN single point with band energies, 5 runs (16 atoms, 48 k-points): from 6 s (bands at 66 k-points) to 15 s (bands at 320 k-points) on 16 vCPUs (AMD EPYC), summing to 58 s.", "r²SCAN single point with band energies (16 atoms, 48 k-points, bands at 1 k-point): 7 s on 4 vCPUs (AMD EPYC).", "BoltzTraP2, band interpolation and Boltzmann transport (16 atoms, 8 bands, 568 irreducible k-points): 10 s on 4 vCPUs (AMD EPYC).", "Together these used 17 vCPU-minutes."]}}